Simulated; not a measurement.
{"formula": "MnPd3Pt4", "space_group": "C2/m", "property": "electric field gradients and quadrupole couplings", "method": {"name": "r²SCAN", "program": "our DFT code", "known_error": "These runs use our DFT code's usual PAW data, as the ground state did."}, "notes": ["The gradients are for atoms at rest. Vzz is the tensor's principal value of largest size. A coupling is the size of eQVzz/h, for the isotope's tabulated quadrupole moment Q (Stone, IAEA, INDC(NDS)-0833, 2021). A site's number counts its element's sites in the structure's order.", "Spin–orbit coupling is left out, which can move the gradients at and beside Pt. In our tests it moved some heavy elements' by next to nothing, and Bi's in Bi₂Se₃ by over half.", "The gradients are those of the magnetic state, whose order, uneven filling of the orbitals or slight distortion can give a site a gradient or an asymmetry that the structure's symmetry forbids. Where it makes a site's atoms differ, the largest is given. An NQR line leaves out the hyperfine field of that order, which would split it.", "The remaining notes are on the crystal's structure and ground state.", "r²SCAN can give a metal moments that are too large, or that the real one lacks, and can choose the wrong order."], "caution": "Some of these results are doubtful; see the notes after them.", "structure": {"cell": {"a": 18.252, "b": 2.775, "c": 4.757, "beta": 94.87}, "sites": [["Mn", "2a", 0, 0, 0], ["Pd", "2d", 0, 0.5, 0.5], ["Pd", "4i", 0.2512, 0, 0.751], ["Pt", "4i", 0.1234, 0, 0.3765], ["Pt", "4i", 0.3782, 0, 0.1226]], "relaxed_in": "r²SCAN", "starting_structure": "a calculated one from the Alexandria database"}, "values": {"sites": {"Mn": {"Vzz_1e21_V_per_m2": 3.02, "asymmetry": 0.99, "isotope": "55Mn", "quadrupole_coupling_size_MHz": 24.1, "highest_NQR_line_MHz": 6.38}, "Pd1": {"Vzz_1e21_V_per_m2": 4.58, "asymmetry": 0.64, "isotope": "105Pd", "quadrupole_coupling_size_MHz": 73.0, "highest_NQR_line_MHz": 20.5}, "Pd2": {"Vzz_1e21_V_per_m2": -0.86, "asymmetry": 0.69, "isotope": "105Pd", "quadrupole_coupling_size_MHz": 13.7, "highest_NQR_line_MHz": 3.81}, "Pt1": {"Vzz_1e21_V_per_m2": -2.29, "asymmetry": 0.85, "Vzz_axis": "at 29° to its shortest bond (to Pd)"}, "Pt2": {"Vzz_1e21_V_per_m2": -1.98, "asymmetry": 0.15, "Vzz_axis": "at 74° to its shortest bond (to Mn)"}}}, "ground_state": {"method": "r²SCAN", "program": "our DFT code", "energy_above_hull_meV_per_atom": 26, "magnetic_order": "antiferromagnetic"}, "notes_on_the_results": {"notes": ["At Pt1, a coarser mesh of k-points changes the gradient by 12%.", "At Pt2, a coarser mesh of k-points changes the gradient by 14%.", "By Löwdin's projections in our DFT code, Pt1's d orbitals hold 8.97 electrons, and dxy + dx²−y² − (dxz + dyz)/2 − dz² is −0.10, with z along the axis of Vzz; Pt2's d orbitals hold 9.00 electrons, and dxy + dx²−y² − (dxz + dyz)/2 − dz² is +0.02, with z along the axis of Vzz. These counts move charge from anions to cations, so they compare only between sites with like neighbours, and to about 0.03 electron. A positive imbalance makes Vzz more positive, but uneven p orbitals, which aren't counted, often outweigh it.", "The gradient at Pd1, Pd2, Pt1 and Pt2 is what is left of large parts that cancel. In our repeats of gradients over 0.3 × 10²¹ V/m² that passed our other checks, our DFT code's and VASP's sizes differed by over a quarter at 3 of 36 sites of Pd.", "At Mn, Pd1 and Pd2, a coarser mesh of k-points may change the gradient by up to a quarter, or by 0.04 × 10²¹ V/m² where it is small.", "We haven't compared a gradient at Pt1 and Pt2 with measurement, so the known error doesn't cover it.", "Where the asymmetry is near 1, Vzz's sign and axis say little.", "The remaining notes are on the crystal's structure and ground state.", "Another structure of this formula, one from Alexandria in space group I4/mmm, lies 20 meV per atom below the crystal."]}, "run_times": {"this_property": ["Our DFT code, r²SCAN single point with electric field gradients (16 atoms, 792 k-points, spin-polarised): 16 min on 16 vCPUs (Intel Xeon).", "Our DFT code, r²SCAN single point with electric field gradients on a coarser k-mesh as a check (16 atoms, 420 k-points, spin-polarised): 8.1 min on 16 vCPUs (Intel Xeon).", "Our DFT code, r²SCAN single point (16 atoms, 420 k-points, spin-polarised): 2.4 min on 16 vCPUs (AMD EPYC).", "Together these used 7.1 vCPU-hours."]}}